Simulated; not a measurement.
{"formula": "InGeF7", "space_group": "P2_1", "property": "lattice thermal conductivity", "of": {"temperature_K": 600}, "method": {"name": "the phonons' Boltzmann equation with three-phonon, four-phonon and isotope scattering, and wave-like tunnelling between branches, on forces from r²SCAN", "program": "The DFT code, phono3py 4.13 and FourPhonon 1.3, with our own scripts for the force constants", "known_error": "In our test of r²SCAN near 300 K on 7 crystals with such strongly damped phonons, it was typically a factor of 1.4 from the measured value, and mostly too low."}, "notes": ["The crystal is taken as perfectly ordered, and any mixing of its elements on one kind of site, as in a solid solution, would usually lower the conductivity, and greatly if their masses differ widely.", "The conductivity is a mean over directions, for the perfect lattice as it is at 0 K, whether or not that survives to this temperature.", "The force constants were fitted to the forces in 142 randomly displaced supercells, with Born charges found by perturbation theory with r²SCAN.", "The strongest bonds set the cubic forces' share, which says little of a loosely held atom.", "The carriers' medians are weighted by the heat that each mode carries, and that of the free path needn't be the product of the other two. These medians follow whichever modes still carry the heat, so more scattering can raise them.", "Branches are counted from the lowest at each wavevector.", "The phonons' mesh has 405 wavevectors, and a listed mode's share of the heat is that of all its equivalent wavevectors together. The modes nearest Γ also stand for the longer waves that the mesh misses, so their shares, and those of the lowest frequencies, depend on the mesh. The four-phonon rates are sampled at random, so the lifetime and share of a mode that is scattered mostly that way can be far off.", "Tunnelling between branches is in the conductivity, and is left out of the shares of the heat and of the medians.", "An element's sites are numbered in the order in which the structure lists them.", "Wavevectors q are in the reciprocal axes of the conventional cell.", "The remaining notes are on the crystal's structure and ground state.", "The gap of a halide in r²SCAN is typically 25 to 35% too narrow, by our tests."], "caution": "Some of these results are doubtful; see the notes after them.", "values": {"conductivity_W_per_m_K": 1.4, "conductivity_by_axis_W_per_m_K": {"a": 1.3, "b": 1.8, "c": 1.2}, "isotopically_pure_conductivity_W_per_m_K": 1.4, "conductivity_in_100_nm_grains_W_per_m_K": 1.4, "conductivity_by_axis_within_one_100_nm_grain_W_per_m_K": {"a": 1.3, "b": 1.7, "c": 1.1}, "frequency_below_which_heat_is_carried_in_100_nm_grains_cm-1": {"50%": 66, "90%": 528}, "percent_of_heat_by_the_lowest_three_branches_in_100_nm_grains": 63, "lattice_thermal_diffusivity_mm2_per_s": 0.44, "isochoric_heat_capacity_MJ_per_m3_K": 3.2, "heat_carriers": {"median_free_path_nm": 3.2, "median_speed_km_per_s": 2.6, "median_lifetime_ps": 1.2, "percent_of_heat_capacity_that_carries_half_the_heat": 1.1}, "frequency_below_which_heat_is_carried_cm-1": {"50%": 61, "90%": 516}, "percent_of_heat_by_frequency_cm-1": {"0 to 100": 71, "100 to 200": 10, "200 to 300": 4, "300 to 400": 2, "400 to 500": 2, "500 to 600": 5, "600 to 700": 5}, "percent_of_heat_by_branch": {"1": 25, "2": 28, "3": 13, "4": 4, "5": 2, "6": 1, "7 to 54": 27}, "modes_that_carry_the_most_heat": [{"branch": 1, "at": "q = (0, 1/9, 0)", "equivalent_wavevectors": 2, "frequency_cm-1": 22, "speed_km_per_s": 3.1, "lifetime_ps": 15, "percent_of_heat": 3.1}, {"branch": 2, "at": "q = (0, 0, 1/5)", "equivalent_wavevectors": 2, "frequency_cm-1": 27, "speed_km_per_s": 3.0, "lifetime_ps": 11, "percent_of_heat": 2.6}, {"branch": 1, "at": "q = (1/9, 1/9, 0)", "equivalent_wavevectors": 4, "frequency_cm-1": 23, "speed_km_per_s": 2.3, "lifetime_ps": 13, "percent_of_heat": 2.6}, {"branch": 2, "at": "q = (0, 1/9, 0)", "equivalent_wavevectors": 2, "frequency_cm-1": 30, "speed_km_per_s": 4.1, "lifetime_ps": 6.0, "percent_of_heat": 2.1}, {"branch": 2, "at": "q = (1/9, 1/9, 0)", "equivalent_wavevectors": 4, "frequency_cm-1": 27, "speed_km_per_s": 3.1, "lifetime_ps": 5.8, "percent_of_heat": 2.0}, {"branch": 2, "at": "q = (0, 1/9, 1/5)", "equivalent_wavevectors": 4, "frequency_cm-1": 34, "speed_km_per_s": 3.6, "lifetime_ps": 3.5, "percent_of_heat": 1.9}, {"branch": 1, "at": "q = (1/9, 0, 0)", "equivalent_wavevectors": 2, "frequency_cm-1": 16, "speed_km_per_s": 3.1, "lifetime_ps": 9.1, "percent_of_heat": 1.9}, {"branch": 3, "at": "q = (1/9, 0, 0)", "equivalent_wavevectors": 2, "frequency_cm-1": 30, "speed_km_per_s": 4.1, "lifetime_ps": 5.1, "percent_of_heat": 1.8}], "heat_capacity_weighted_anharmonic_linewidth_percent_of_frequency": 7.3, "cubic_forces_at_classical_thermal_displacements_percent_of_harmonic": 23, "four_phonon_percent_of_heat_carrying_phonons_scattering": 20, "tunnelling_percent_of_conductivity": 48}, "structure": {"cell": {"a": 5.518, "b": 5.256, "c": 7.898, "beta": 106.35}, "sites": [["In", "2a", 0.1353, 0, 0.2013], ["Ge", "2a", 0.3346, 0.0118, 0.7276], ["F", "2a", 0.0542, 0.209, 0.6897], ["F", "2a", 0.0547, 0.7069, 0.0152], ["F", "2a", 0.144, 0.727, 0.7075], ["F", "2a", 0.2837, 0.0098, 0.4925], ["F", "2a", 0.3962, 0.0305, 0.9561], ["F", "2a", 0.3806, 0.3248, 0.2533], ["F", "2a", 0.484, 0.8016, 0.273]], "relaxed_in": "r²SCAN", "starting_structure": "a guess, made by putting other elements into another crystal's structure, and relaxing or resizing it with learned potentials"}, "ground_state": {"method": "r²SCAN", "program": "dft", "energy_above_hull_meV_per_atom": 0, "magnetic_order": "none"}, "notes_on_the_results": {"notes": ["The conductivity would be 15% higher without four-phonon scattering, and 1% lower in the relaxation-time approximation.", "Our own correction for the longest sound waves, which phono3py's mesh samples poorly, gives 6% of the conductivity.", "The grains' walls are taken to scatter every phonon. The conductivity in grains includes 0.68 W/(m K) of tunnelling, which was calculated again with the walls' scattering added to the modes' widths. The values by axis within one grain include tunnelling.", "Tunnelling isn't calculated again for the mean values without four-phonon scattering and with one isotope of each element, but is held at 0.68 W/(m K).", "By the fitted force constants, the lowest optical mode at Γ is 58 cm⁻¹, with 43% of its kinetic energy on In, 39% on F (11% on F2) and 17% on Ge; and the lowest mode of the waves that double the cell, at q = (0, 0, 1/2), is 30 cm⁻¹, moving the atoms mostly along a, with 43% of its kinetic energy on In, 35% on F and 21% on Ge. Under 40 cm⁻¹ the fit can be off by tens of cm⁻¹, and can hide a weak instability. A mode can be low because its atoms are heavy, so these shares needn't show which atom is held most loosely.", "At 600 K its phonons are strongly damped. Heat then also shifts their frequencies, which is left out, and can change the value by a third or more.", "A separate calculation of its harmonic spectrum, by frozen waves, found no imaginary mode at its own wavevectors."]}, "run_times": {"this_property": ["Drawing of randomly displaced supercells: 4 s on 4 vCPUs (AMD EPYC).", "r²SCAN single point, 38 runs: from 15 s (54 atoms, 4 k-points) to 25 s (72 atoms, 4 k-points) on 4 vCPUs (AMD EPYC), summing to 13 min.", "r²SCAN single point, 108 runs: from 5 s (54 atoms, 2×2×2 k-mesh) to 51 s (90 atoms, 12 k-points) on 16 vCPUs (AMD EPYC), summing to 19 min.", "r²SCAN DFPT permittivity and Born charges with their ground state (18 atoms, 48 k-points, further k-points of its own for the field's response): 30 s on 16 vCPUs (AMD EPYC).", "phono3py and FourPhonon, phonon Boltzmann transport with three-phonon scattering and randomly sampled four-phonon processes, after a fit of force constants to given forces (18 atoms, 405 three-phonon q-points): 14 min on 16 vCPUs (AMD EPYC).", "Together these used 9.8 vCPU-hours."]}}